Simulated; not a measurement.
{"material": "amorphous Fe₅₉B₃₂Co₉", "nominal_atomic_percent": {"B": 32.0, "Co": 9.0, "Fe": 59.0}, "how_its_cells_were_made": "The learned potential PET-OMat-S 1.0 cooled 4 melts of about 100 atoms (starting temperature 2600 to 2700 K) at 71 to 74 K/ps, with its pressure corrected to DFT's, to 45% of their starting temperature, and then to 300 K in a few ps. VASP, in r²SCAN at one k-point, with collinear spin from a ferromagnetic start, then relaxed each glass's atoms and volume at 0 K. So fast a quench leaves more disorder than a real glass has, and the composition may really crystallise or unmix.", "cell": "Number 4 of 4. One cell's values scatter about the glass's.", "atoms_in_the_cell": {"B": 33, "Co": 9, "Fe": 60}, "structure": {"method": "A learned potential's quench, relaxed in r²SCAN by VASP.", "cubic_cell_side_angstrom": 9.923, "positions_angstrom": {"B": [[3.92, 1.99, 2.34], [3.04, 9.09, 5.4], [6.07, 5.65, 1.28], [3.56, 2.36, 8.19], [7.57, 2.91, 2.31], [2.99, 6.69, 3.5], [8.93, 7.45, 2.46], [7.06, 9.14, 0.44], [8.15, 1.88, 7.89], [7.09, 5.47, 4.74], [0.49, 8.8, 7.69], [3.72, 3.83, 2.13], [0.51, 4.45, 3.2], [7.16, 8.33, 6.99], [2.26, 6.61, 9.74], [0.67, 0.07, 2.7], [3.08, 4.0, 8.47], [3.77, 9.27, 0.72], [4.87, 9.51, 7.9], [5.48, 4.78, 7.23], [0.91, 8.32, 2.09], [4.0, 1.16, 0.8], [7.7, 0.06, 4.43], [2.61, 2.66, 4.91], [0.93, 0.31, 6.81], [0.46, 5.02, 4.78], [6.83, 2.25, 9.14], [9.72, 4.67, 0.57], [5.96, 9.65, 3.99], [4.14, 0.01, 6.41], [1.05, 3.28, 0.56], [0.64, 6.31, 5.86], [9.9, 4.06, 7.83]], "Co": [[0.95, 6.58, 3.34], [2.81, 7.5, 1.59], [4.37, 5.67, 2.59], [6.26, 8.08, 8.75], [7.25, 9.01, 2.57], [2.22, 8.63, 3.68], [9.38, 8.84, 3.83], [7.35, 4.11, 0.52], [7.07, 7.98, 4.97]], "Fe": [[6.29, 4.37, 3.02], [2.72, 6.82, 5.59], [8.8, 5.64, 8.81], [5.52, 0.51, 9.66], [0.89, 8.36, 5.65], [1.48, 8.71, 9.77], [1.14, 6.84, 7.91], [8.61, 5.4, 2.18], [9.52, 3.18, 1.93], [6.16, 0.01, 5.95], [9.74, 0.6, 8.71], [6.46, 1.75, 3.65], [1.4, 4.83, 9.17], [3.94, 5.33, 0.31], [6.06, 5.82, 9.07], [8.96, 7.3, 6.76], [7.39, 3.82, 7.78], [0.28, 6.78, 0.71], [3.9, 7.86, 9.16], [8.8, 8.25, 8.89], [8.8, 9.7, 6.31], [5.59, 2.65, 1.26], [2.61, 0.33, 2.05], [6.87, 6.19, 6.73], [3.99, 0.8, 4.35], [9.18, 9.23, 1.18], [5.11, 3.56, 8.88], [6.66, 6.73, 3.04], [7.69, 1.28, 0.96], [1.6, 4.43, 6.55], [5.45, 1.79, 7.31], [2.63, 1.46, 6.55], [3.03, 2.9, 0.44], [1.91, 2.61, 2.74], [3.86, 3.63, 6.44], [2.64, 8.75, 7.37], [0.71, 1.25, 0.87], [8.97, 1.28, 3.21], [6.25, 3.73, 5.55], [2.53, 4.7, 4.13], [9.17, 2.95, 9.36], [7.23, 0.19, 8.18], [8.83, 6.5, 4.48], [7.64, 7.09, 0.75], [1.29, 0.74, 4.65], [4.41, 3.25, 3.97], [4.61, 8.04, 3.81], [4.91, 7.77, 6.63], [3.65, 5.87, 7.75], [4.96, 5.76, 5.03], [5.29, 7.73, 1.19], [0.53, 2.96, 4.7], [3.01, 0.55, 9.02], [5.18, 0.14, 2.16], [7.79, 1.95, 5.72], [1.9, 5.03, 1.66], [8.88, 4.76, 6.19], [9.89, 2.2, 6.81], [1.51, 2.51, 8.51], [8.36, 3.79, 4.07]]}}, "density": {"method": "The volume that VASP's r²SCAN gave after the learned potential's quench.", "known_error": "Against 31 measured amorphous metals it was 3% high on average, and its root-mean-square error in a change was 9%.", "g_per_cm3": 7.2}}